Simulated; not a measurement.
{"material": "amorphous Y₀.₈Nb₀.₂O₁.₇ on GaN", "family": "amorphous insulators on GaN and silicon carbide", "design": {"channel": "GaN", "host": "Y", "guest": "Nb", "share": 0.2, "nitrogen": 0}, "what": "one cell of amorphous Y₀.₈Nb₀.₂O₁.₇", "formula": "Nb7Y29O61", "method": "Quenched from the melt with the learned potential PET-MAD, which also gave the vibrations, and relaxed with its cell in r²SCAN (our DFT code). The gap with vibrations is from one snapshot, so its difference from the gap at rest is noisy. A gap is at Γ. It passes over one filled level for every 20 anions, and up to as many empty ones that are spread over fewer than ten atoms. The optical permittivity is from r²SCAN in VASP.", "check_against_measurements": {"summary": "Barriers for holes were compared with 18 photoemission values from three groups, mostly of simple oxides on GaN. A change of insulator within one group's values was 0.63 eV off, against 1.03 eV for predicting no change, but among the metal oxides alone it was hardly better than predicting no change. Barriers for electrons failed the same check (1.6 eV off, no better than no change), and oxynitrides, the interface's own dipole and the other properties are unchecked.", "properties": {"barrier for holes": {"bar": "missed, with an error in a change of 0.63 eV, where 0.5 was allowed and predicting no change gives 1.03", "least_change_taken_as_resolved": "0.65 eV"}}, "failed": {"barrier for electrons": "an error in a change of 1.63 eV, against a bar of 0.50 and 1.60 for predicting no change"}}, "known_limit": "Against 12 measured cases on GaN and SiC, ten of this method's conduction edges were within about 0.8 eV, as often high as low. MgO's was about 3 eV too low, and that of an oxide of Al and Ti 1.5 eV too high. So a change in the barrier for electrons between insulators was no better than predicting none.", "caveats": ["By our own rule, a cell is partly crystallised if its cations' strongest Bragg peak is over half a perfect crystal's. Glassy ones have 0.15 to 0.4 of it, and some lie between.", "The hybrid's gaps of these glasses can miss those of real films by about 2 eV either way. Silica's is 9.9 eV against a measured 8.9 (Afanas'ev and Stesmans, 2000), and MgO's barriers on GaN are 2.3 eV for holes and 0.1 for electrons, against a measured 1.2 and 2.8 (Supardan and colleagues, 2019)."], "quench_ps": 14.1, "partly_crystallised": false, "density_g_cm3": 4.799, "optical_permittivity_zz": 3.861, "gap_ev": {"r2scan": 3.893, "hse06": 5.042, "dielectric_dependent_pbe0": 5.896, "dielectric_dependent_pbe0_with_vibrations": 5.633}, "cations": {"Nb": {"anions_around": 5.714, "median_bond_angstrom": 1.966}, "Y": {"anions_around": 6.241, "median_bond_angstrom": 2.288}}, "largest_force_left_ev_angstrom": 0.039, "structure_from_learned_potential": {"lattice_angstrom": [[11.337, 0.0, 0.0], [0.0, 11.337, 0.0], [0.0, 0.0, 11.337]], "sites_fractional": [["Nb", 0.9577, 0.4494, 0.9286], ["O", 0.0103, 0.7924, 0.01], ["O", 0.0333, 0.5737, 0.5637], ["Y", 0.9625, 0.8838, 0.8451], ["Y", 0.4848, 0.1527, 0.9599], ["Y", 0.2294, 0.2645, 0.4687], ["Y", 0.1466, 0.665, 0.98], ["Y", 0.3747, 0.5226, 0.3883], ["O", 0.8069, 0.5344, 0.99], ["O", 0.5511, 0.7837, 0.8267], ["O", 0.6052, 0.0134, 0.5723], ["Y", 0.7615, 0.134, 0.5534], ["O", 0.9454, 0.0243, 0.9631], ["O", 0.8676, 0.0045, 0.6739], ["O", 0.8555, 0.0873, 0.1838], ["Y", 0.672, 0.6708, 0.942], ["Y", 0.66, 0.0636, 0.1831], ["O", 0.3073, 0.6869, 0.8426], ["Nb", 0.0102, 0.9604, 0.5574], ["Y", 0.2938, 0.9695, 0.1588], ["O", 0.0933, 0.0307, 0.1956], ["O", 0.3756, 0.8823, 0.3179], ["O", 0.1432, 0.8693, 0.4967], ["O", 0.0736, 0.1134, 0.5105], ["Y", 0.0485, 0.6997, 0.4129], ["Nb", 0.3273, 0.7874, 0.4548], ["O", 0.7176, 0.4383, 0.1951], ["O", 0.3651, 0.9165, 0.5606], ["Y", 0.6276, 0.6025, 0.5256], ["Nb", 0.7088, 0.3797, 0.0345], ["Nb", 0.403, 0.7981, 0.9152], ["O", 0.2861, 0.3754, 0.2996], ["O", 0.6295, 0.9195, 0.3161], ["O", 0.934, 0.8035, 0.5379], ["Y", 0.9527, 0.9135, 0.1398], ["Y", 0.8371, 0.6098, 0.1942], ["O", 0.3192, 0.1346, 0.2927], ["Y", 0.1776, 0.526, 0.674], ["O", 0.5967, 0.1665, 0.3316], ["O", 0.8827, 0.0094, 0.441], ["Y", 0.9734, 0.1456, 0.3317], ["O", 0.1392, 0.2922, 0.1238], ["O", 0.4943, 0.002, 0.0974], ["O", 0.3115, 0.4312, 0.559], ["O", 0.0093, 0.5378, 0.0699], ["Y", 0.8883, 0.6622, 0.6724], ["Y", 0.9941, 0.1804, 0.0445], ["O", 0.58, 0.0397, 0.8267], ["O", 0.4669, 0.6993, 0.448], ["O", 0.0684, 0.3111, 0.3614], ["O", 0.8816, 0.3357, 0.0512], ["O", 0.6482, 0.2772, 0.6151], ["Y", 0.4223, 0.5191, 0.0773], ["O", 0.0172, 0.2892, 0.8804], ["Y", 0.2236, 0.8334, 0.7019], ["Y", 0.6778, 0.9, 0.7298], ["O", 0.6039, 0.489, 0.7023], ["O", 0.4827, 0.5715, 0.2406], ["O", 0.0896, 0.9875, 0.7104], ["O", 0.0666, 0.7377, 0.762], ["O", 0.5372, 0.4397, 0.4588], ["O", 0.9722, 0.5391, 0.3273], ["O", 0.2732, 0.6867, 0.5905], ["O", 0.7323, 0.3329, 0.8586], ["O", 0.9222, 0.7826, 0.2846], ["Y", 0.9543, 0.4045, 0.4912], ["O", 0.8267, 0.2634, 0.4091], ["Y", 0.5595, 0.7503, 0.2292], ["Nb", 0.2944, 0.2461, 0.1677], ["O", 0.8801, 0.4943, 0.7794], ["Y", 0.0286, 0.1985, 0.715], ["O", 0.7139, 0.7582, 0.5918], ["Y", 0.4424, 0.0602, 0.6956], ["O", 0.4199, 0.3199, 0.0931], ["O", 0.2969, 0.1286, 0.0477], ["O", 0.8721, 0.277, 0.6459], ["Y", 0.1137, 0.4595, 0.2181], ["O", 0.3965, 0.18, 0.5385], ["O", 0.4193, 0.2293, 0.788], ["Y", 0.7739, 0.8355, 0.4172], ["O", 0.2415, 0.5575, 0.1079], ["O", 0.5885, 0.4822, 0.9792], ["O", 0.7935, 0.5025, 0.5652], ["O", 0.1083, 0.3377, 0.6156], ["O", 0.8036, 0.7756, 0.8213], ["O", 0.2794, 0.8247, 0.0338], ["Nb", 0.7424, 0.3906, 0.7064], ["O", 0.3492, 0.93, 0.8195], ["O", 0.1024, 0.5101, 0.8606], ["Y", 0.4674, 0.345, 0.6387], ["O", 0.6429, 0.2269, 0.0621], ["O", 0.4911, 0.7078, 0.0368], ["Y", 0.4761, 0.0391, 0.413], ["O", 0.7035, 0.6661, 0.3493], ["O", 0.234, 0.6732, 0.3588], ["Y", 0.6604, 0.3417, 0.3509], ["O", 0.7207, 0.7454, 0.1115]]}, "structure_after_r2scan": {"lattice_angstrom": [[11.416, 0.012, 0.166], [0.012, 11.224, 0.092], [0.166, 0.092, 11.358]], "sites_fractional": [["Nb", 0.9576, 0.4493, 0.9254], ["O", 0.0023, 0.7857, 0.0111], ["O", 0.0312, 0.5734, 0.5621], ["Y", 0.9603, 0.8796, 0.8453], ["Y", 0.4886, 0.1559, 0.9606], ["Y", 0.2274, 0.2617, 0.4697], ["Y", 0.1444, 0.6639, 0.9785], ["Y", 0.3751, 0.5208, 0.3887], ["O", 0.8085, 0.538, 0.9859], ["O", 0.5502, 0.7825, 0.8264], ["O", 0.6059, 0.0114, 0.5722], ["Y", 0.7611, 0.1343, 0.5498], ["O", 0.9618, 0.0251, 0.9585], ["O", 0.8681, 0.0066, 0.6726], ["O", 0.8601, 0.0878, 0.1803], ["Y", 0.6713, 0.6764, 0.9468], ["Y", 0.6634, 0.0654, 0.1838], ["O", 0.3091, 0.686, 0.8464], ["Nb", 0.0102, 0.9593, 0.5552], ["Y", 0.2986, 0.9692, 0.1611], ["O", 0.0975, 0.0289, 0.1975], ["O", 0.3793, 0.8825, 0.319], ["O", 0.1452, 0.8683, 0.4947], ["O", 0.074, 0.1122, 0.5055], ["Y", 0.0491, 0.7001, 0.4108], ["Nb", 0.3258, 0.7867, 0.4564], ["O", 0.7234, 0.441, 0.194], ["O", 0.365, 0.9147, 0.5615], ["Y", 0.6244, 0.6035, 0.5284], ["Nb", 0.7088, 0.3838, 0.0349], ["Nb", 0.4012, 0.799, 0.9154], ["O", 0.2855, 0.3771, 0.297], ["O", 0.6312, 0.9203, 0.3184], ["O", 0.9341, 0.8027, 0.5361], ["Y", 0.9589, 0.9153, 0.1394], ["Y", 0.8407, 0.6134, 0.1922], ["O", 0.3214, 0.1353, 0.2933], ["Y", 0.1717, 0.5216, 0.6715], ["O", 0.6009, 0.1684, 0.3337], ["O", 0.885, 0.0095, 0.4388], ["Y", 0.9773, 0.1471, 0.3282], ["O", 0.1378, 0.2897, 0.1281], ["O", 0.4984, 0.0065, 0.1019], ["O", 0.3076, 0.427, 0.5572], ["O", 0.0077, 0.5323, 0.0692], ["Y", 0.8843, 0.6603, 0.6712], ["Y", 0.9993, 0.182, 0.0421], ["O", 0.5803, 0.0384, 0.828], ["O", 0.466, 0.6977, 0.4473], ["O", 0.0699, 0.3125, 0.3638], ["O", 0.8782, 0.3327, 0.0436], ["O", 0.6456, 0.2751, 0.617], ["Y", 0.4202, 0.5254, 0.0784], ["O", 0.0184, 0.2885, 0.877], ["Y", 0.2238, 0.8336, 0.7034], ["Y", 0.6781, 0.8993, 0.7285], ["O", 0.599, 0.4872, 0.7026], ["O", 0.4856, 0.5681, 0.2397], ["O", 0.0874, 0.9843, 0.7071], ["O", 0.0661, 0.7354, 0.7635], ["O", 0.5366, 0.4401, 0.4608], ["O", 0.9714, 0.5405, 0.3276], ["O", 0.2716, 0.6841, 0.5932], ["O", 0.7244, 0.3337, 0.8603], ["O", 0.9229, 0.784, 0.2837], ["Y", 0.9525, 0.403, 0.4929], ["O", 0.828, 0.2653, 0.4068], ["Y", 0.5609, 0.7508, 0.2348], ["Nb", 0.2945, 0.2467, 0.1674], ["O", 0.8813, 0.4887, 0.7766], ["Y", 0.0192, 0.1911, 0.7166], ["O", 0.7148, 0.7571, 0.5924], ["Y", 0.4454, 0.0601, 0.6973], ["O", 0.4167, 0.3245, 0.088], ["O", 0.3005, 0.1293, 0.0478], ["O", 0.8671, 0.2739, 0.645], ["Y", 0.1131, 0.4597, 0.2188], ["O", 0.3959, 0.1789, 0.5396], ["O", 0.4225, 0.2283, 0.789], ["Y", 0.7751, 0.836, 0.4162], ["O", 0.2389, 0.5624, 0.1086], ["O", 0.5899, 0.4899, 0.985], ["O", 0.791, 0.503, 0.5678], ["O", 0.1026, 0.333, 0.6155], ["O", 0.8021, 0.7752, 0.8198], ["O", 0.2763, 0.8284, 0.0335], ["Nb", 0.737, 0.3884, 0.706], ["O", 0.3471, 0.9307, 0.8176], ["O", 0.104, 0.5088, 0.8601], ["Y", 0.4645, 0.3452, 0.6366], ["O", 0.6414, 0.2311, 0.0664], ["O", 0.4889, 0.7158, 0.0411], ["Y", 0.4775, 0.039, 0.414], ["O", 0.7044, 0.6651, 0.3517], ["O", 0.2359, 0.6718, 0.3619], ["Y", 0.6626, 0.3454, 0.3508], ["O", 0.7197, 0.7479, 0.1138]]}, "run_times": ["r²SCAN and HSE06 on the channel's crystal in our DFT code (4 atoms): 11 s on 16 vCPUs (Intel Xeon).", "melt, quench and vibrations of the glass with PET-MAD, 6 runs (97 atoms): 916 to 1,839 s each on 4 vCPUs (AMD EPYC, Intel Xeon).", "r²SCAN relaxation of the glass in our DFT code, 6 runs (97 atoms): 87 to 740 s each on 16 vCPUs (AMD EPYC, Intel Xeon).", "levels of the glass in our DFT code, once with HSE06 and twice with dielectric-dependent PBE0, 6 runs (97 atoms): 154 to 542 s each on 16 vCPUs (AMD EPYC, Intel Xeon).", "melt and quench of the insulator on the channel with PET-MAD, 10 runs (285 atoms): 639 to 1,618 s each on 16 vCPUs (AMD EPYC, Intel Xeon).", "r²SCAN relaxation of the stack in our DFT code, 10 runs (375 atoms): 324 to 1,164 s each on 16 vCPUs (AMD EPYC, Intel Xeon)."]}